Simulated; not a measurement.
{"formula": "Sc2Pd5Ag", "space_group": "Pbam", "property": "optical response and colour of a metal", "method": {"name": "r²SCAN", "program": "dft", "known_error": "In our tests on 21 metals, its reflectance near 633 nm missed the measured one by 4 percentage points in the median, but by 19 to 28 in copper, TiN and AuAl₂, and in an earlier test by 38 in VN."}, "notes": ["The spectrum is that of independent particles, without local fields or spin–orbit coupling. The free electrons' damping isn't calculated, but taken as 0.1 eV. The transitions between bands are smeared by 0.1 eV, and their lifetimes, which would smooth peaks and dips, are left out.", "A reflectance is a flat surface's at normal incidence, and the colour is that of its mirror reflection in daylight. They and ε are means over polarisations. The film is free-standing and has that mean ε, and the sunlight is AM1.5G. The sphere is far smaller than the wavelength, and a value for a range is a mean over photon energy.", "The lowest plasmon is taken as the first energy at which ε₁ rises through zero with an ε₂ under 2, or under 5 if that zero is sharp. The strongest peak of energy loss can lie far higher. Over 8 eV ε₁ often grazes zero, so the plasmon can be many eV wide, and another zero could have counted. Its energy hasn't been tested against measurement."], "structure": {"cell": {"a": 5.621, "b": 11.225, "c": 4.044}, "sites": [["Sc", "4g", 0.2252, 0.1322, 0], ["Pd", "2b", 0, 0, 0.5], ["Pd", "4g", 0.2357, 0.3776, 0], ["Pd", "4h", 0.0208, 0.7499, 0.5], ["Ag", "2d", 0, 0.5, 0.5]], "relaxed_in": "r²SCAN", "starting_structure": "a calculated one from the Alexandria database"}, "values": {"unscreened_plasma_energy_of_free_electrons_eV": 4.13, "polarisation_of_plasmon_and_onset": "none, as they are those of the mean ε", "lowest_plasmon_eV": 9.36, "interband_onset_eV": null, "reflectance_percent": {"450 nm": 69, "550 nm": 61, "633 nm": 56, "650 nm": 56}, "permittivity_at_633_nm": {"ε1": 21, "ε2": 32}, "interband_ε2": {"0.5 eV": 8.7, "0.75 eV": 3.6, "1 eV": 2.1, "1.25 eV": 6.0, "1.5 eV": 18, "2 eV": 33, "3 eV": 14, "5 eV": 7.5}, "colour_CIELAB": {"L*": 82, "a*": -2, "b*": -6, "C*": 6}, "sunlight_absorbed_by_an_opaque_piece_percent": 45, "daylight_through_a_10_nm_film_percent": 10, "width_of_hyperbolic_range_eV": 0.0, "absorption_of_a_small_sphere_in_water_um2_per_um3": {"400 to 700 nm": 8.7, "700 to 1350 nm": 2.0}, "mean_interband_ε2_from_800_to_2500_nm": 6.8}, "ground_state": {"method": "r²SCAN", "program": "dft", "energy_above_hull_meV_per_atom": 0, "magnetic_order": "none"}, "notes_on_the_results": {"notes": ["The free electrons' plasma energy is 4.13 eV (4.2 along a, 4.1 along b and 4.1 along c). The mean ε₁ first rises through zero at 0.85 eV, but with an ε₂ of 5.1 that is too damped to count as a plasmon. The lowest zero that is sharp, or has little loss, is the plasmon at 9.36 eV.", "Up to 8 eV, the mean ε₂ of the transitions between bands has local peaks of 41 at 2.4 eV and 15 at 3.8 eV. It is already over 1 at 0.3 eV, the lowest energy that is looked at, so no onset is given. A clear window, in which it stays under 1 just above the plasmon, is looked for only where the plasmon lies under 5 eV.", "At 633 nm, depending on the polarisation, it reflects 55% along a, 56% along b and 58% along c, a contrast of 2 points by the unrounded values.", "Between 0.5 and 5 eV, a small sphere of it in water absorbs with its most prominent peak at 0.81 eV, where its cross-section for each volume is 14 μm² per μm³ and ε is −2.5 + 5.6i for the polarisation that absorbs most. By 5 eV that cross-section has risen further, to 71. The sphere's plasmon needs ε₁ near −3.5 and a small ε₂.", "From 3.56 eV to 3.70 eV, ε₁ is negative for one polarisation and positive for another. But to count as hyperbolic it has to be larger in size than ε₂ in both, and no such range is 0.05 eV wide. Within that stretch it comes nearest at 3.64 eV, where ε is −0.55 + 13i along a, −1.4 + 14i along b and 0.65 + 13i along c."]}, "run_times": {"this_property": ["r²SCAN single point with independent-particle optics (16 atoms, 240 k-points, 120-point k-mesh for the optics, 279 bands, k·p interpolation between the k-points): 6.7 min on 4 vCPUs (Intel Xeon)."]}}